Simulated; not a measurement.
{"formula": "Pd6GaAl5", "space_group": "Immm", "property": "Bader charges", "method": {"name": "r²SCAN, with Bader's analysis of the density", "program": "our DFT code", "known_error": "In our tests on over 100 crystals, our DFT code's and VASP's mean charges of an element differed by 0.01 e in the median, and by about 0.3 e at most, in perchlorates, where our DFT code's match a calculation with all the electrons."}, "notes": ["Sites are numbered by element in the order of the structure's list, and are given only where an element's atoms differ by 0.05 e or more.", "A Bader charge is not an oxidation state: in a salt it's usually smaller, and in an alloy it also counts how the atoms share the space.", "Our own script averages the atoms' charges, and gives any maximum of the density on a bond between two like atoms of a non-metal or metalloid to those atoms.", "Electrons between the atoms, as in an electride, count as an atom's unless the density has a maximum there."], "structure": {"cell": {"a": 4.31, "b": 6.131, "c": 12.934}, "sites": [["Pd", "4g", 0, 0.2518, 0], ["Pd", "8l", 0, 0.2492, 0.3324], ["Ga", "2b", 0, 0.5, 0.5], ["Al", "2c", 0.5, 0.5, 0], ["Al", "4i", 0, 0, 0.1677], ["Al", "4j", 0.5, 0, 0.3337]], "relaxed_in": "r²SCAN", "starting_structure": "a calculated one from the Alexandria database"}, "values": {"mean_charges_e": {"Pd": -1.6, "Ga": 0.49, "Al": 1.82}, "charges_of_unlike_sites_e": {"Pd1": -1.5, "Pd2": -1.65}, "mean_basin_volumes_Å3": {"Pd": 20.9, "Ga": 12.3, "Al": 6.6}}, "ground_state": {"method": "r²SCAN", "program": "our DFT code", "energy_above_hull_meV_per_atom": 45, "magnetic_order": "none"}, "run_times": {"this_property": ["Our DFT code, r²SCAN single point with Bader charges (12 atoms, 540 k-points): 12 s on 16 vCPUs (AMD EPYC)."]}}